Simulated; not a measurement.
{"formula": "CsNb4Br11", "space_group": "Pmma", "property": "point defect", "of": {"defect": "Br vacancy", "site": ["Br", "2f", 0.25, 0.5, 0.584]}, "method": {"name": "HSE06 supercell at one k-point, with the atoms held where r²SCAN+rVV10 left them after a search in PBEsol, and corrected for its size", "program": "VASP 6.6.1, with our DFT code for the band gap and the permittivities, and pydefect 0.10.1 for the correction", "known_error": "Seven anion vacancies' levels were 0.5 eV from measured ones on average."}, "caution": "Some of these results are doubtful; see the notes after them.", "values": {"host_band_gap_eV": 1.09, "stable_charges": null, "transition_levels": [{"charges": "+1/0", "above_valence_band_eV": null, "below_conduction_band_eV": null}]}, "structure": {"cell": {"a": 16.961, "b": 7.289, "c": 7.014}, "sites": [["Cs", "2e", 0.25, 0, 0.4954], ["Nb", "4g", 0, 0.2934, 0], ["Nb", "4j", 0.1388, 0.5, 0.8787], ["Br", "2f", 0.25, 0.5, 0.584], ["Br", "4i", 0.0849, 0, 0.1379], ["Br", "4j", 0.0873, 0.5, 0.2224], ["Br", "4k", 0.25, 0.2623, 0.0137], ["Br", "8l", 0.0778, 0.245, 0.6777]], "relaxed_in": "r²SCAN+rVV10", "starting_structure": "a measured one from the Crystallography Open Database"}, "ground_state": {"method": "r²SCAN+rVV10", "program": "our DFT code", "energy_above_hull_meV_per_atom": 0, "magnetic_order": "none"}, "notes_on_the_results": {"notes": ["Charges from +3 to −1 were calculated, in a supercell of 64 atoms whose images lie 10.1 Å apart. There, at one mean-value k-point, away from Γ, VASP relaxed twelve defect structures with PBEsol, and then, with r²SCAN+rVV10, the best at each charge that the defect held. A relaxation stops, often at its first step in the second functional, once it is predicted to gain under 4 meV more in the first or 8 meV in the second, and that gain is counted. One that runs out of steps may have up to 50 meV left. The size correction (after Kumagai and Oba) uses a static permittivity of 6.5 to 9.9 by axis, from our DFT code's perturbation theory with r²SCAN. That functional gives this crystal a direct gap of only 0.51 eV, so the permittivity is a rough one, from a coarse k-mesh that avoids the points of high symmetry. Of three sites it is on the one that is lowest at a charge of +1, by 0.16 and 0.68 eV in PBEsol. Its other charges were started only there, and on another site its levels may differ. Of the five sites that Br has, only three were calculated.", "VASP then ran HSE06 on two of the defect's structures and on the perfect cell, with the atoms held. Those are the states that were stable in r²SCAN or might become so, and the hybrid hasn't tested any other charge. The valence-band top is the perfect cell's highest level, moved by r²SCAN's step from its k-point to the true top, and the gap of 1.1 eV is HSE06's by our DFT code.", "A carrier that is widely spread in r²SCAN isn't shown to be localised in the hybrid. In so small a cell its exchange with itself and the size correction then make its level too deep, so that isn't settled.", "As the Fermi level rises through the gap, the defect's charge seems to go from +1 to 0. (+1/0) isn't settled, and came out 0.59 eV above the valence-band top and 0.51 eV below the conduction-band bottom. No negative state was found to be stable in the gap.", "Counting from the valence-band top, the study from r²SCAN+rVV10's energies, in the same gap, has (+1/0) not settled.", "At a charge of +1, its 2 nearest Nb (at first 2.80 Å away) move about 0.15 Å outwards. At a charge of 0, with one unpaired electron and 77% of the atoms' spin on four Nb, its 2 nearest Nb (at first 2.80 Å away) move about 0.15 Å outwards.", "At a charge of 0 the host's own atoms have taken moments in the hybrid, which the runs without spin lack. That can make it far too stable, so these levels and energies can't be trusted.", "The study in r²SCAN has these doubts, which the hybrid hasn't tested. A separate search, for the crystal's doping limits, found this defect lower, with a formation energy at the valence-band top of 2.60 eV at a charge of −1, though perhaps on another site. So a stable charge or a level may be missing or wrong here.", "The remaining notes are on the crystal's structure and ground state.", "In r²SCAN+rVV10, a gap as narrow as this crystal's is often half the real one, or less."]}, "run_times": {"this_property": ["Our DFT code, r²SCAN single point (32 atoms, 12 k-points): 16 s on 4 vCPUs (AMD EPYC).", "Our DFT code, r²SCAN single point (32 atoms, 60 k-points): 17 s on 16 vCPUs (AMD EPYC).", "Our DFT code, r²SCAN single point with band energies, 3 runs (32 atoms): from 9 s (24 k-points, bands at 4 k-points) to 27 s (36 k-points, bands at 39 k-points) on 16 vCPUs (AMD EPYC), summing to 58 s.", "Our DFT code, HSE06 single point with band energies (32 atoms, 12 k-points, bands at 2 k-points): 3.6 min on 32 vCPUs (AMD EPYC).", "Our DFT code, r²SCAN DFPT permittivity and Born charges with their ground state (32 atoms, 12 k-points): 12 min on 16 vCPUs (Intel Xeon).", "Our DFT code, r²SCAN DFPT Γ-point phonons with their ground state (32 atoms, 12 k-points): 86 min on 16 vCPUs (AMD EPYC).", "pydefect, finite-size charge corrections, 13 runs: 1 to 3 s each on 4 vCPUs (AMD EPYC), summing to 27 s.", "Its runs, timed or not, include those on the perfect crystal, and the semilocal search for the defect's structures."]}}